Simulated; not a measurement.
{"capacitor": "A film of tetragonal (P4mm) PbTiO₃ (001), 17 cation planes thick, ending in TiO₂, at −1% strain, between SrO-ended SrRuO₃(001) electrodes", "model": "It's a periodic stack at 0 K, which starts as one domain with abrupt, coherent interfaces, though the search may move their outermost anions. One slab of the electrode joins the film's top to the next image's bottom, which shorts the capacitor. The cell's area is 14.7 Å², each plane has 1 of the film's cations, and the electrodes are strained onto it. The strain is biaxial, and counted from the stress-free polar bulk. Below, the bulk is a crystal that is held at the film's lattice in the plane, and relaxed across it. All but three planes at each face of the film move sideways as one, so in its middle the octahedra can't tilt, nor the film polarise in its plane. Each electrode is centred on the fourfold axis of a simple perovskite's cell, and the stack is held to whatever symmetry it has.", "method": "Plane-wave PAW DFT in VASP 6.6.1 at 520 eV, with 6 irreducible k-points, Gaussian smearing of 0.15 eV and no spin. For each face the learned potential PET-MAD proposed structures, from the registries that keep a simple perovskite's fourfold axis, at one orientation of the electrode. The whole stack's atoms and its third cell vector were then relaxed in r²SCAN+rVV10, with PET-MAD proposing the steps. Every other method is a single point on that structure. A barrier is the distance from the Fermi level to the film's band edge, extrapolated to its outermost cations along the straight line of the electrostatic potential at its middle's atoms, whose slope is the field. In a polar (001) fluorite that line is fitted with a tail from each face, which falls to 31% a plane, so its field is the one that the middle would have without the faces' distortions. r²SCAN+rVV10's edges are those of a crystal that repeats the film's middle, on a Γ-centred mesh and without spin–orbit coupling. Each other method's edges are those, moved by its difference from r²SCAN+rVV10 in the bulk. r²SCAN+rVV10, PBEsol, LDA and RPBE, whose gaps are too small, are each self-consistent in the whole stack, as is TASK, whose gap is wider. The values with HSE06's edges keep r²SCAN+rVV10's potential and Fermi level in the stack. HSE06's shift of the bulk's edges is calculated with the PAW file Pb_d, and everything else with Pb_d_GW. The polarisation is the Berry phase of the crystal that repeats the middle, and the displacement field adds the electrons' response to the film's field, by PBEsol's optical permittivity. A layer's offset is null where it lacks a fifth or more of the bulk's anions. A contact is a pair within 1.2 times the sum of its covalent radii, and isn't a bond where anions lie between two metals.", "known_errors": "These ideal interfaces miss our marks against measured ones, which are rough, oxidised and full of defects. Our 52 barriers with HSE06's edges are a mean of 0.6 eV (28%) off, counting three that we couldn't calculate as wholly wrong, and their changes between electrodes 0.47 eV (94%), with 71% of signs right. In GaN the Fermi level always came out too near the valence band, by up to 1.2 eV. In our own tests, HSE06 in the whole stack differed from its edges alone by a mean of 0.15 eV, and by up to 0.7 (25%). An electrode twice as thick moved two stacks' barriers by up to 0.07 eV (3%), and Quantum ESPRESSO matched VASP's PBEsol barriers to a mean of 0.01 eV (under 1%). The barriers' changes on switching also miss our mark. Eight are a mean of 0.7 eV (130%) from measured ones, which is worse than guessing no change. SrRuO₃'s screening length on BaTiO₃ is 2.1 and 3.4 times two measured ones. An electrode twice as thick moved two stacks' changes by 0.05 eV (14 and 10%). Faces of nearly the same energy can have very different barriers, and the search can miss a lower one. Between HfO₂, Hf₀.₅Zr₀.₅O₂ and ZrO₂ on one electrode, beyond the usual shift between those films, 30% of the barriers differed by over 0.25 eV (14% of their mean), and the worst by 2.5 eV, which can reverse the change on switching. So such a difference may come from the face that was found, and not from the film or electrode.", "numerical_checks": "The relaxation took 15 DFT points, and left a largest force of 0.006 eV/Å. A single point with spin ended with moments of up to 1.58 µB, on Ru, and an energy 0.531 eV a cell lower. A finer k-mesh moves PBEsol's barriers by up to 0.095 eV (5.6% of its gap), and the voltage across the film from -1.483 to -1.390 V (by 6%). Spin moves r²SCAN+rVV10's barriers by up to 0.268 eV (13.0% of its gap), and the voltage across the film from -1.804 to -1.515 V (by 16%).", "doubts": ["Some of these results are doubtful; see the notes after them."], "the_film's_bulk": {"lattice": "held at the film's in the plane", "atoms_in_its_cell": 5, "that_cell's_r²SCAN+rVV10_edges_A": [3.84, 3.84, 4.298], "angles_deg": [90.0, 90.0, 90.0], "gaps_eV": {"r²SCAN+rVV10": 2.06, "PBEsol": 1.71, "LDA": 1.65, "RPBE": 1.8, "TASK": 2.57, "HSE06": 2.97}, "the_polar_phase's_r²SCAN+rVV10_polarisation_across_the_film_uC_per_cm2": 101.3, "its_PBEsol_optical_permittivity": 6.59}, "the_electrodes": {"crystal": "cubic perovskite SrRuO₃", "face": "SrO-ended SrRuO₃(001)", "r²SCAN+rVV10_bulk_a_b_c_A": [3.919, 3.919, 3.919], "principal_strains_to_fit_the_film_percent": [-2.0, -2.0], "atomic_planes": 7, "atoms_in_its_first_plane": {"Sr": 1, "O": 1}}, "on_switching": {"about": "The downward state is the upward one inverted. Each electrode keeps one registry in both polarities, but its bonding can change. The effective screening length is ε₀ times the barrier's change over the displacement field's, and is negative where that bonding outweighs the imperfect screening.", "either_electrode": {"electron_barrier_with_the_polarisation_pointing_away_less_towards_it_eV": {"the_methods_agree_in_sign": "yes", "PBEsol_on_a_finer_k-mesh": 1.39, "r²SCAN+rVV10_with_spin": 1.51}}}, "polarised_upwards": {"outcome": "It stays polar, with 55% of the bulk's polarisation across its middle.", "between_the_outermost_cation_planes_A": 32.56, "barriers_at_the_bottom_and_top_eV": {"HSE06's edges on r²SCAN+rVV10's line-up": {"for_electrons": [2.1], "for_holes": [0.72]}, "r²SCAN+rVV10": {"for_electrons": [1.57, -0.24], "for_holes": [0.35, 2.16]}, "PBEsol": {"for_electrons": [1.2, -0.28], "for_holes": [0.37, 1.85]}, "LDA": {"for_electrons": [1.16, -0.29], "for_holes": [0.36, 1.8]}, "RPBE": {"for_electrons": [1.27, -0.27], "for_holes": [0.38, 1.92]}, "TASK": {"for_electrons": [1.82, -0.2], "for_holes": [0.61, 2.63]}, "PBEsol_on_a_finer_k-mesh": {"for_electrons": [1.21, -0.18], "for_holes": [0.36, 1.75]}, "r²SCAN+rVV10_with_spin": {"for_electrons": [1.3, -0.22], "for_holes": [0.62, 2.14]}}, "r²SCAN+rVV10_in_the_middle": {"upward_polarisation_of_its_structure_at_no_field_uC_per_cm2": 55.9, "upward_displacement_field_uC_per_cm2": 52.7, "strain_across_the_film_percent": -5.3}, "r²SCAN+rVV10_cation_planes_from_the_bottom": {"height_A": [0.0, 2.07, 4.07, 6.15, 8.14, 10.22, 12.21, 14.29, 16.28, 18.36, 20.35, 22.43, 24.42, 26.5, 28.49, 30.58, 32.56], "cations'_offset_above_their_layer's_anions_A": [0.23, 0.23, 0.21, 0.23, 0.21, 0.23, 0.21, 0.23, 0.21, 0.23, 0.21, 0.23, 0.21, 0.23, 0.21, 0.24, 0.17], "that_offset_in_the_bulk_A": [0.39, 0.55, 0.39, 0.55, 0.39, 0.55, 0.39, 0.55, 0.39, 0.55, 0.39, 0.55, 0.39, 0.55, 0.39, 0.55, 0.39], "states_at_the_Fermi_level_per_eV_and_cation": [0.0062, 0.00085, 8.3e-05, 2.5e-05, 4.1e-06, 5.4e-07, 2.2e-07, 2e-07, 2.8e-07, 1.7e-06, 5.1e-06, 1.6e-05, 0.00011, 0.00021, 0.026, 0.0019, 0.077], "cations'_mean_Bader_charge_e": [2.31, 1.44, 2.31, 1.44, 2.31, 1.44, 2.31, 1.44, 2.31, 1.44, 2.31, 1.44, 2.31, 1.44, 2.31, 1.43, 2.28]}, "r²SCAN+rVV10_interfaces": {"bottom": {"outermost_cations_to_the_electrode's_first_plane_A": 2.08, "that_plane's_buckling_A": 0.22, "outermost_non-metals'_heights_beyond_those_cations_A": {"O": [0.23, 0.23]}, "contacts_from_the_film_to_the_electrode": [{"pair": "Ti–O", "per_nm2": 6.8, "shortest_and_mean_A": [2.19, 2.19]}, {"pair": "O–Sr", "per_nm2": 27.1, "shortest_and_mean_A": [2.6, 2.6]}, {"pair": "Ti–Sr", "per_nm2": 27.1, "shortest_and_mean_A": [3.36, 3.36]}, {"pair": "Pb–Sr", "per_nm2": 6.8, "shortest_and_mean_A": [4.05, 4.05]}], "Bader_charge_of_the_electrode's_nearer_half_e_per_nm2": 2.29, "outermost_non-metals'_mean_Bader_charges_e": {"O": -1.28}, "search": "Of 2 structures relaxed on PET-MAD, no other was distinct and low enough to try in DFT."}, "top": {"outermost_cations_to_the_electrode's_first_plane_A": 1.94, "that_plane's_buckling_A": 0.24, "outermost_non-metals'_heights_beyond_those_cations_A": {"O": [-0.17, -0.17]}, "contacts_from_the_film_to_the_electrode": [{"pair": "Ti–O", "per_nm2": 6.8, "shortest_and_mean_A": [1.82, 1.82]}, {"pair": "O–Sr", "per_nm2": 27.1, "shortest_and_mean_A": [2.94, 2.94]}, {"pair": "Ti–Sr", "per_nm2": 27.1, "shortest_and_mean_A": [3.4, 3.4]}, {"pair": "Pb–Sr", "per_nm2": 6.8, "shortest_and_mean_A": [4.03, 4.03]}], "Bader_charge_of_the_electrode's_nearer_half_e_per_nm2": 0.13, "outermost_non-metals'_mean_Bader_charges_e": {"O": -1.28}, "search": "Of 2 structures relaxed on PET-MAD, no other was distinct and low enough to try in DFT."}}, "r²SCAN+rVV10_structure": {"formula": "Ti9O36Pb8Sr4Ru3", "cell_A": [[3.84, 0.0, 0.0], [0.0, 3.84, 0.0], [0.0, 0.0, 48.757]], "atoms_x_y_z_A": "O 1.92 1.92 -6.25; Sr 0.00 0.00 -6.16; O 0.00 1.92 -4.22; O 1.92 0.00 -4.22; Ru 1.92 1.92 -4.12; O 1.92 1.92 -2.19; Sr 0.00 0.00 -1.97; O 1.92 0.00 -0.23; O 0.00 1.92 -0.23; Ti 1.92 1.92 0.00; O 1.92 1.92 1.84; Pb 0.00 0.00 2.07; O 1.92 0.00 3.85; O 0.00 1.92 3.85; Ti 1.92 1.92 4.07; O 1.92 1.92 5.92; Pb 0.00 0.00 6.15; O 1.92 0.00 7.92; O 0.00 1.92 7.92; Ti 1.92 1.92 8.14; O 1.92 1.92 9.98; Pb 0.00 0.00 10.22; O 1.92 0.00 12.00; O 0.00 1.92 12.00; Ti 1.92 1.92 12.21; O 1.92 1.92 14.06; Pb 0.00 0.00 14.29; O 1.92 0.00 16.07; O 0.00 1.92 16.07; Ti 1.92 1.92 16.28; O 1.92 1.92 18.13; Pb 0.00 0.00 18.36; O 1.92 0.00 20.14; O 0.00 1.92 20.14; Ti 1.92 1.92 20.35; O 1.92 1.92 22.20; Pb 0.00 0.00 22.43; O 1.92 0.00 24.21; O 0.00 1.92 24.21; Ti 1.92 1.92 24.42; O 1.92 1.92 26.27; Pb 0.00 0.00 26.50; O 1.92 0.00 28.28; O 0.00 1.92 28.28; Ti 1.92 1.92 28.49; O 1.92 1.92 30.34; Pb 0.00 0.00 30.58; O 1.92 0.00 32.38; O 0.00 1.92 32.38; Ti 1.92 1.92 32.56; O 1.92 1.92 34.37; Sr 0.00 0.00 34.61; O 0.00 1.92 36.37; O 1.92 0.00 36.37; Ru 1.92 1.92 36.47; O 1.92 1.92 38.45; Sr 0.00 0.00 38.54; O 0.00 1.92 40.48; O 1.92 0.00 40.48; Ru 1.92 1.92 40.52"}}, "notes_on_the_results": {"doubts": ["In this stack, spin moves r²SCAN+rVV10's barriers by up to 0.268 eV (13.0% of its gap), and the voltage across the film from -1.804 to -1.515 V (by 16%).", "In this stack, in r²SCAN+rVV10 a band edge at a face is past the Fermi level, so carriers have spilled into the film. "]}, "run_times": ["r²SCAN+rVV10 relaxation of the film's bulk crystal in VASP, 2 runs (5 atoms): 449 to 538 s each on 32 vCPUs (AMD EPYC).", "r²SCAN+rVV10, PBEsol, LDA, RPBE, TASK band edges of the film's bulk crystal in VASP (5 atoms): 78 s on 32 vCPUs (AMD EPYC).", "r²SCAN+rVV10, HSE06 band edges of the film's bulk crystal in VASP (5 atoms): 762 s on 32 vCPUs (AMD EPYC).", "r²SCAN+rVV10 Berry phases and PBEsol optical permittivity of the film's bulk crystal in VASP (5 atoms): 833 s on 32 vCPUs (AMD EPYC).", "r²SCAN+rVV10 relaxation of an electrode's bulk crystal in VASP (5 atoms): 482 s on 16 vCPUs (AMD EPYC).", "search for an interface's structure with the learned potential PET-MAD, 2 runs (35 atoms): 53 to 66 s each on 8 vCPUs (Intel Xeon).", "first relaxation of a capacitor with the learned potential PET-MAD (60 atoms): 24 s on 8 vCPUs (Intel Xeon).", "r²SCAN+rVV10 relaxation of a capacitor in VASP, with steps from PET-MAD, 2 runs (60 atoms): 1,796 to 3,274 s each on 32 vCPUs (AMD EPYC, Intel Xeon).", "r²SCAN+rVV10 single point of a capacitor in VASP, with Bader charges by critic2 (60 atoms): 418 s on 32 vCPUs (AMD EPYC).", "PBEsol, LDA, RPBE single points of a capacitor in VASP (60 atoms): 479 s on 32 vCPUs (AMD EPYC).", "PBEsol single point of a capacitor in VASP (60 atoms): 408 s on 32 vCPUs (AMD EPYC).", "r²SCAN+rVV10 single point of a capacitor with spin in VASP (60 atoms): 1,149 s on 32 vCPUs (AMD EPYC).", "TASK single point of a capacitor in VASP (60 atoms): 492 s on 32 vCPUs (AMD EPYC).", "r²SCAN+rVV10 band edges and Berry phase of a crystal that repeats the film's middle in VASP (5 atoms): 150 s on 32 vCPUs (AMD EPYC)."]}